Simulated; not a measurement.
{"formula": "FeRu4Al5", "space_group": "P4/mmm", "property": "plasma frequency and Fermi velocity", "method": {"name": "r²SCAN", "program": "The DFT code and BoltzTraP2 26.3.1", "known_error": "In our tests on 28 metals, its plasma frequencies missed the measured ones by 13% in the median and were mostly too high, most of all in the magnets Fe and FeSn, at 1.7 and 2.6 times the measured."}, "notes": ["BoltzTraP2 interpolated the bands from 6608 irreducible k-points. The sums over the Fermi surface are at 300 K, without spin–orbit coupling, averaged over magnetic domains. The plasma frequency is Drude's, unscreened. All electrons are taken to have one mean free path λ, which isn't calculated. Correlations that make electrons heavier are left out.", "These are the figures of the magnetic order that is given, and can change much with that order.", "The remaining notes are on the crystal's structure and ground state.", "r²SCAN puts the magnetic metals Cr, Fe and Co too low in energy beside many of their compounds, so one that has been made can seem unstable, most of all where that element is among its competing phases.", "r²SCAN can give a metal moments that are too large, or that the real one lacks, and can choose the wrong order."], "caution": "The crystal's structure or ground state is in some doubt; see the notes after the results.", "values": {"plasma_frequency_eV": 4.87, "rms_fermi_velocity_1e5_m_per_s": 4.79, "resistivity_times_mean_free_path_1e-16_ohm_m2": 11.5, "lowest_plasma_frequency_eV": 3.54, "highest_plasma_frequency_eV": 5.42, "resistivity_times_mean_free_path_along_best_axis_1e-16_ohm_m2": 9.16, "resistivity_times_mean_free_path_along_worst_axis_1e-16_ohm_m2": 23.1}, "structure": {"cell": {"a": 3.026, "c": 14.426}, "sites": [["Fe", "1a", 0, 0, 0], ["Ru", "2g", 0, 0, 0.1898], ["Ru", "2g", 0, 0, 0.3973], ["Al", "1d", 0.5, 0.5, 0.5], ["Al", "2h", 0.5, 0.5, 0.0989], ["Al", "2h", 0.5, 0.5, 0.2963]], "relaxed_in": "r²SCAN", "starting_structure": "a calculated one from the Alexandria database"}, "ground_state": {"method": "r²SCAN", "program": "dft", "energy_above_hull_meV_per_atom": 49, "magnetic_order": "antiferromagnetic"}, "notes_on_the_results": {"notes": ["The plasma frequency is 5.42 eV in the ab plane and 3.54 along c, with a root mean square of 4.87. On their own k-mesh, these sums have 0.52 states per eV and atom at the Fermi level.", "The resistivity times λ is 9.16 × 10⁻¹⁶ Ω m² in the ab plane and 23.1 along c, with a harmonic mean of 11.5.", "The remaining notes are on the crystal's structure and ground state.", "In its magnetic order, a distortion strains the crystal by up to 0.3%, which is averaged out in the structure that is given."]}, "run_times": {"this_property": ["r²SCAN single point with band energies, 33 runs (20 atoms, 336 k-points, spin-polarised): from 24 s (bands at 70 k-points) to 67 s (bands at 413 k-points) on 16 vCPUs (AMD EPYC), summing to 28 min.", "BoltzTraP2, band interpolation and Boltzmann transport, 5 runs (20 atoms, 28 bands): from 6 s (70 irreducible k-points) to 53 s (2,420 irreducible k-points) on 4 vCPUs (AMD EPYC), summing to 96 s.", "BoltzTraP2, band interpolation and Boltzmann transport (20 atoms, 28 bands, 6,608 irreducible k-points): 3.2 min on 32 vCPUs (AMD EPYC).", "Together these used 9.2 vCPU-hours."]}}